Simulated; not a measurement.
{"material": "amorphous SiO₂/largely crystalline HfO₂ with an oxide layer of 50% Po and 50% Zr", "family": "dipole layers between amorphous silica and largely crystalline hafnia", "design": {"dopant": "Zr", "codopant": "Po", "share": 50}, "added_cations_1e14_per_cm2": {"Po": 3.63, "Zr": 3.63}, "method": "Learned potentials made this structure. NEP89 quenched the two films, and PET-MAD relaxed them, and then, with every mass set to 25 u, melted the middle of the stack at 5000 K, held it at 3200 K for 4.5 ps, cooled it to 1400 K in 9 ps and then to 100 K, and relaxed it. r²SCAN at 500 eV (PAW, Γ point, dipole correction) then relaxed it for up to 12 steps, towards 0.12 eV/Å. Atoms tagged 0 stayed where the potentials put them, and those tagged 2 moved as one body. The undoped stacks' and crystalline oxides' values were calculated beforehand in the DFT code, with the same PAW files. A threshold shift is the vacuum step of a blank, which is the same stack with a layer of HfO₂, less this stack's.", "check_against_measurements": "This method missed its check: for six elements, differences between mean shifts were 0.32 V off, where 0.25 was allowed and predicting no change gives 0.44. That supports a large change's direction, and not its size. The other quantities are unchecked. No measured shift was compared for Po. No measured shift was compared for Zr.", "limits": "There is no silicon channel, gate metal or fixed charge, and the layer was put at the interface by hand. The potentials have no explicit long-range electrostatics. PET-MAD's energies favour large dipoles more than r²SCAN's do, so it probably exaggerates differences between layers. The slab's free faces can set its gap. The melt's height is fixed by an assumed volume for each oxide, which the added thickness mostly repeats.", "note": "This is one small glass. Its step scatters from glass to glass by 0.6 to 1.2 V, depending on the layer, so only the mean of many is a prediction. A state's shares are as the DFT code divides it among the atoms, and another division would give other shares.", "zero_of_the_shifts": "The blank only adds HfO₂ to HfO₂, which should shift nothing, yet its vacuum step lies 0.26 ± 0.05 V from that of the stack with no layer, for an unknown cause. So the zero of these shifts is unsure by about that much, and those from the blank were mostly more negative than the measured ones.", "threshold_shift_of_all_cells_V": {"mean": -0.656, "standard_error": 0.065, "cells": 125, "mean_from_the_stack_with_no_layer": -0.385}, "r2SCAN": {"vacuum_step_hafnia_less_silica_eV": -0.487, "slab_gap_eV": 2.08, "highest_filled_state_shares": {"O": 0.95, "Si": 0.0, "Hf": 0.04, "Zr": 0.0, "Po": 0.0}, "lowest_empty_state_shares": {"O": 0.47, "Si": 0.01, "Hf": 0.02, "Zr": 0.02, "Po": 0.49}, "threshold_shift_V": -0.511, "largest_force_left_eV_per_angstrom": 0.341, "dopants": {"Po": {"effective_coordination_number": 3.4, "oxygen_bond_angstrom": 2.072, "share_of_its_oxygens_on_Si": 0.43, "share_of_its_oxygens_on_Hf": 0.36}, "Zr": {"effective_coordination_number": 5.51, "oxygen_bond_angstrom": 2.082, "share_of_its_oxygens_on_Si": 0.33, "share_of_its_oxygens_on_Hf": 0.57}}, "Si_O_Si_bridges": 41, "oxygens_on_one_Si": 14, "O_O_bonds": 0}, "structure_from_the_learned_potentials": {"cell_angstrom": [10.5, 10.5, 30.0], "elements": "O O Si Si Si Si O Si O O O Si O O O O O O O O Si Si Si Si O O O O O O O Si O O O O O O Si O Si O O O Si Si Si Si O O Si Si Si O O O Si O O O O O O Si Si Si O O O O O O Hf O O O Hf O Hf O O Hf Hf O Hf O O O O Hf O Hf Hf O O O O O O O O O O O O O O O O Hf O O Hf Hf O Hf O O O O Hf Hf Hf O Hf Hf Hf Hf O O O O O O Hf O O O O Hf Hf O O Hf O O O Zr Po Zr O O O Po O O O O O O O O Po Zr O O Zr Po", "tags": "010000111110011101010010010000100010011011011011111011111011000100110000112111222221222122211122112221212111111212222112121212211211222112112121111111111111111111111111", "positions_angstrom": [[1.488, 1.186, 7.289], [3.406, 1.401, 10.15], [5.208, 3.607, 6.633], [2.001, 6.512, 8.854], [0.108, 1.765, 7.983], [2.524, 10.424, 7.063], [1.955, 2.879, 11.667], [7.992, 0.954, 12.615], [2.98, 5.25, 12.588], [4.444, 2.135, 15.831], [2.299, 2.99, 14.465], [10.142, 4.735, 8.283], [2.964, 9.984, 8.582], [9.6, 0.609, 12.694], [4.464, 9.367, 10.464], [3.123, 0.277, 14.581], [0.076, 7.246, 5.489], [0.505, 8.746, 12.734], [6.92, 10.474, 6.501], [0.223, 8.328, 18.596], [5.449, 0.636, 6.835], [6.545, 5.991, 6.774], [4.331, 5.345, 11.802], [3.738, 6.014, 6.498], [5.057, 3.62, 8.249], [6.611, 3.72, 10.222], [7.717, 6.801, 6.018], [5.443, 2.107, 6.156], [2.614, 6.814, 5.665], [1.752, 9.341, 6.131], [2.52, 7.325, 10.224], [5.653, 4.68, 9.312], [9.348, 0.839, 7.474], [1.266, 7.563, 7.857], [7.36, 8.079, 10.913], [9.539, 5.99, 7.462], [3.376, 6.123, 8.083], [1.822, 1.671, 16.462], [9.448, 5.083, 11.13], [9.103, 8.836, 6.604], [2.97, 1.737, 15.254], [0.604, 1.816, 9.548], [10.342, 3.314, 7.503], [7.525, 2.531, 12.457], [6.889, 3.858, 11.793], [9.23, 7.217, 6.418], [4.58, 3.291, 16.962], [10.301, 7.263, 12.824], [4.37, 4.98, 10.237], [9.216, 4.6, 9.605], [1.845, 1.661, 10.668], [4.172, 0.146, 9.46], [3.655, 8.108, 11.15], [10.19, 4.008, 12.01], [10.0, 6.606, 11.321], [9.679, 9.513, 10.605], [0.06, 10.046, 11.852], [7.96, 9.428, 8.698], [1.418, 0.272, 11.434], [7.454, 0.17, 11.274], [6.523, 4.466, 6.207], [3.907, 4.44, 6.07], [3.986, 0.092, 6.315], [8.074, 9.427, 10.339], [1.427, 7.761, 6.241], [8.323, 10.082, 7.272], [5.566, 4.501, 12.517], [0.566, 6.14, 13.637], [5.176, 6.732, 6.307], [1.083, 5.178, 8.894], [6.45, 5.825, 8.425], [5.37, 0.556, 8.454], [7.544, 1.897, 20.415], [9.406, 2.99, 20.61], [7.492, 4.35, 22.689], [7.626, 5.632, 14.545], [5.915, 4.41, 19.232], [9.25, 5.72, 20.894], [7.492, 8.131, 24.068], [0.497, 6.885, 22.486], [3.992, 4.356, 22.698], [5.743, 5.467, 22.972], [3.99, 8.134, 24.073], [5.548, 8.228, 20.146], [5.742, 0.223, 22.98], [0.492, 4.355, 22.698], [9.242, 1.585, 24.46], [5.751, 3.005, 20.695], [2.241, 1.59, 24.468], [3.992, 2.886, 24.092], [5.742, 1.587, 24.458], [0.476, 7.087, 20.442], [9.23, 4.48, 19.232], [2.365, 2.896, 20.181], [2.242, 9.282, 24.504], [2.242, 4.035, 24.511], [4.342, 5.649, 18.721], [6.032, 8.753, 13.871], [9.238, 4.031, 24.51], [0.495, 9.609, 22.688], [3.984, 1.637, 22.505], [5.69, 5.762, 20.868], [2.241, 6.84, 24.451], [7.601, 3.254, 18.85], [7.491, 1.633, 22.503], [0.522, 0.398, 18.941], [3.209, 4.192, 16.799], [3.958, 0.11, 18.876], [10.073, 8.296, 15.758], [3.376, 6.338, 17.052], [2.273, 0.458, 20.823], [3.98, 6.885, 22.487], [7.406, 7.204, 20.355], [0.494, 8.132, 24.072], [5.744, 9.278, 24.5], [2.242, 0.228, 22.985], [7.492, 9.605, 22.681], [9.165, 0.107, 16.724], [1.469, 5.875, 16.527], [3.99, 9.61, 22.688], [3.825, 6.912, 20.306], [0.492, 2.886, 24.092], [3.993, 1.758, 20.302], [9.243, 6.835, 24.44], [2.17, 9.621, 19.002], [9.242, 5.466, 22.972], [2.242, 5.472, 22.976], [10.407, 6.883, 17.142], [5.806, 0.453, 20.754], [5.745, 4.032, 24.51], [3.219, 8.601, 12.636], [0.197, 3.209, 18.313], [5.74, 6.838, 24.438], [0.494, 1.637, 22.505], [7.492, 2.884, 24.088], [2.209, 5.81, 20.869], [9.192, 0.477, 20.857], [9.241, 9.276, 24.498], [2.146, 8.322, 20.542], [1.139, 3.62, 16.647], [9.244, 0.222, 22.981], [7.542, 0.548, 18.89], [7.49, 6.879, 22.484], [0.674, 1.92, 20.311], [9.09, 5.318, 17.049], [1.882, 9.411, 16.867], [7.421, 0.61, 14.119], [4.061, 8.977, 14.354], [0.483, 10.169, 15.709], [5.906, 9.831, 18.917], [7.606, 8.521, 18.66], [0.263, 5.847, 18.881], [8.81, 7.831, 13.364], [7.576, 9.575, 15.548], [5.874, 4.268, 16.884], [7.496, 5.745, 19.037], [9.204, 8.275, 20.64], [3.936, 7.405, 15.5], [5.947, 9.91, 16.648], [7.934, 5.132, 11.815], [4.648, 2.744, 18.485], [4.773, 6.952, 11.631], [7.002, 7.164, 12.76], [9.213, 9.783, 19.204], [10.259, 3.719, 15.192], [3.207, 7.804, 18.391], [1.344, 4.192, 13.106], [8.124, 4.139, 15.673]]}, "structure_after_r2SCAN": {"cell_angstrom": [10.5, 10.5, 30.0], "elements": "O O Si Si Si Si O Si O O O Si O O O O O O O O Si Si Si Si O O O O O O O Si O O O O O O Si O Si O O O Si Si Si Si O O Si Si Si O O O Si O O O O O O Si Si Si O O O O O O Hf O O O Hf O Hf O O Hf Hf O Hf O O O O Hf O Hf Hf O O O O O O O O O O O O O O O O Hf O O Hf Hf O Hf O O O O Hf Hf Hf O Hf Hf Hf Hf O O O O O O Hf O O O O Hf Hf O O Hf O O O Zr Po Zr O O O Po O O O O O O O O Po Zr O O Zr Po", "tags": "010000111110011101010010010000100010011011011011111011111011000100110000112111222221222122211122112221212111111212222112121212211211222112112121111111111111111111111111", "positions_angstrom": [[1.488, 1.186, 7.289], [3.439, 1.454, 10.095], [5.208, 3.607, 6.633], [2.001, 6.512, 8.854], [0.108, 1.765, 7.983], [2.524, 10.424, 7.063], [1.924, 2.933, 11.613], [8.119, 1.045, 12.54], [2.956, 5.373, 12.516], [4.906, 2.33, 15.44], [2.669, 3.222, 14.26], [10.142, 4.735, 8.283], [2.964, 9.984, 8.582], [9.734, 0.712, 12.542], [4.475, 9.387, 10.466], [3.497, 0.56, 14.147], [0.076, 7.246, 5.489], [0.573, 8.796, 12.577], [6.92, 10.474, 6.501], [0.702, 8.555, 18.071], [5.449, 0.636, 6.835], [6.545, 5.991, 6.774], [4.336, 5.391, 11.788], [3.738, 6.014, 6.498], [5.057, 3.62, 8.249], [6.587, 3.691, 10.214], [7.717, 6.801, 6.018], [5.443, 2.107, 6.156], [2.614, 6.814, 5.665], [1.752, 9.341, 6.131], [2.536, 7.343, 10.228], [5.653, 4.68, 9.312], [9.348, 0.839, 7.474], [1.266, 7.563, 7.857], [7.39, 8.136, 10.899], [9.539, 5.99, 7.462], [3.376, 6.123, 8.083], [2.333, 1.818, 16.211], [9.417, 5.138, 11.094], [9.103, 8.836, 6.604], [3.396, 1.944, 14.939], [0.603, 1.838, 9.539], [10.342, 3.314, 7.503], [7.592, 2.611, 12.433], [6.887, 3.907, 11.77], [9.23, 7.217, 6.418], [5.057, 3.461, 16.585], [10.315, 7.353, 12.738], [4.375, 4.996, 10.231], [9.205, 4.604, 9.586], [1.884, 1.711, 10.616], [4.172, 0.146, 9.46], [3.673, 8.131, 11.166], [10.121, 4.071, 12.012], [9.987, 6.657, 11.253], [9.722, 9.563, 10.498], [0.138, 10.099, 11.709], [7.96, 9.428, 8.698], [1.526, 0.281, 11.334], [7.53, 0.237, 11.24], [6.523, 4.466, 6.207], [3.907, 4.44, 6.07], [3.986, 0.092, 6.315], [8.105, 9.468, 10.318], [1.427, 7.761, 6.241], [8.323, 10.082, 7.272], [5.566, 4.541, 12.511], [0.552, 6.23, 13.571], [5.176, 6.732, 6.307], [1.083, 5.178, 8.894], [6.45, 5.825, 8.425], [5.37, 0.556, 8.454], [7.983, 2.132, 19.975], [9.827, 3.256, 20.222], [7.929, 4.631, 22.242], [7.842, 5.622, 14.306], [6.37, 4.654, 18.862], [9.691, 6.011, 20.453], [7.93, 8.412, 23.621], [0.934, 7.166, 22.04], [4.429, 4.637, 22.252], [6.18, 5.748, 22.525], [4.427, 8.415, 23.627], [6.017, 8.482, 19.732], [6.18, 0.504, 22.534], [0.929, 4.636, 22.251], [9.679, 1.866, 24.014], [6.211, 3.273, 20.305], [2.678, 1.871, 24.021], [4.429, 3.167, 23.645], [6.179, 1.868, 24.012], [0.926, 7.358, 19.992], [9.674, 4.72, 18.854], [2.789, 3.152, 19.716], [2.679, 9.563, 24.058], [2.679, 4.316, 24.064], [4.798, 5.849, 18.344], [6.252, 8.938, 13.735], [9.676, 4.312, 24.063], [0.932, 9.89, 22.242], [4.422, 1.918, 22.058], [6.143, 6.039, 20.438], [2.678, 7.121, 24.005], [8.057, 3.494, 18.4], [7.928, 1.914, 22.056], [0.976, 0.611, 18.44], [3.682, 4.346, 16.495], [4.369, 0.351, 18.452], [10.543, 8.482, 15.312], [3.778, 6.469, 16.724], [2.689, 0.724, 20.364], [4.417, 7.166, 22.041], [7.86, 7.459, 19.916], [0.931, 8.413, 23.626], [6.181, 9.559, 24.053], [2.679, 0.509, 22.539], [7.929, 9.886, 22.235], [9.603, 0.17, 16.42], [1.888, 5.989, 16.121], [4.428, 9.89, 22.242], [4.274, 7.167, 19.897], [0.929, 3.166, 23.646], [4.399, 2.008, 19.89], [9.68, 7.116, 23.993], [2.613, 9.84, 18.525], [9.679, 5.747, 22.525], [2.679, 5.753, 22.53], [10.836, 7.036, 16.69], [6.228, 0.724, 20.321], [6.182, 4.313, 24.064], [3.326, 8.648, 12.674], [0.614, 3.393, 17.957], [6.177, 7.119, 23.992], [0.931, 1.918, 22.059], [7.929, 3.164, 23.642], [2.646, 6.09, 20.402], [9.651, 0.744, 20.365], [9.678, 9.557, 24.051], [2.574, 8.611, 20.095], [1.618, 3.756, 16.321], [9.681, 0.503, 22.534], [7.945, 0.791, 18.431], [7.928, 7.16, 22.038], [1.095, 2.149, 19.86], [9.466, 5.518, 16.639], [2.461, 9.535, 16.246], [7.68, 0.692, 14.077], [4.282, 9.17, 14.313], [0.856, 10.324, 15.345], [6.294, 10.083, 18.531], [8.023, 8.769, 18.09], [0.694, 6.079, 18.447], [8.843, 7.949, 13.271], [7.818, 9.617, 15.388], [6.356, 4.443, 16.46], [7.939, 5.988, 18.618], [9.634, 8.543, 20.116], [4.485, 7.417, 15.207], [6.139, 10.072, 16.323], [7.872, 5.228, 11.687], [5.164, 2.922, 18.096], [4.821, 6.983, 11.597], [7.035, 7.243, 12.713], [9.647, 10.041, 18.691], [10.689, 3.77, 14.901], [3.649, 8.013, 17.978], [1.328, 4.265, 13.055], [8.437, 4.23, 15.472]]}, "run_times": ["melt and quench of 2 cells with the learned potential PET-MAD, 64 runs (168 atoms): 2,238 to 5,325 s each on 4 vCPUs (AMD EPYC, Intel Xeon).", "r²SCAN relaxation, 127 runs (168 atoms): 553 to 5,381 s each on 16 vCPUs (AMD EPYC, Intel Xeon).", "HSE06 single point, 4 runs (168 atoms): 785 to 1,457 s each on 16 vCPUs (AMD EPYC, Intel Xeon)."]}